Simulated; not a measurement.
{"formula": "Rb2CaHg2Se4", "space_group": "C2/m", "property": "relaxed structure and formation energy", "method": {"name": "r²SCAN+rVV10", "program": "dft"}, "notes": ["A learned potential took the relaxation's first steps, and DFT finished it. No distortion of lower symmetry was looked for, except any that an order of spins or orbitals brings, so the crystal may be unstable against one.", "The values with spin–orbit coupling rest on a further run, with no atom moved. All the others leave it out.", "The hull is built from a list of measured and predicted phases of these elements, in the same method. Most of those were relaxed by a learned potential and then loosely by DFT, which in a few left the potential's cell as it was.", "A label such as Se1 counts that element's sites, in the structure's order.", "Our list of phases has no other structure of this formula, so none was compared.", "The gap in r²SCAN+rVV10 is typically 20 to 30% too narrow, by our tests.", "With spin–orbit coupling a gap in r²SCAN+rVV10 is usually too narrow, so it needn't be nearer the real one than the gap without."], "values": {"formation_energy_eV_per_atom": -1.14, "energy_above_hull_meV_per_atom": 16, "cohesive_energy_eV_per_atom": 2.94, "band_gap_eV": 1.22, "gap_is_direct": true, "least_direct_gap_eV": 1.22, "density_g_per_cm3": 5.76, "volume_Å3_per_atom": 29.74, "magnetic_order": "none", "formation_energy_with_spin_orbit_eV_per_atom": -1.146, "band_gap_with_spin_orbit_eV": 1.11, "least_direct_gap_with_spin_orbit_eV": 1.11, "dimensions_of_bonding": 3, "is_polar": false, "nearest_neighbours_Å": {"Hg–Se": 2.58, "Ca–Se": 2.96, "Rb–Se": 3.53}, "neighbours": {"Rb": "7 Se (2 at 3.53, 4 at 3.55 and 1 at 3.58 Å)", "Ca": "6 Se (4 at 2.96 and 2 at 3.20 Å) [CaSe₆ octahedron, angles 86 to 94°]", "Hg": "4 Se (1 at 2.58, 2 at 2.70 and 1 at 2.91 Å) [HgSe₄ tetrahedron, uneven bonds, angles 104 to 116°]", "Se1": "3 Hg (2 at 2.70 and 1 at 2.91 Å), 1 Ca at 3.20 Å and 3 Rb (2 at 3.55 and 1 at 3.58 Å)", "Se2": "1 Hg at 2.58 Å, 2 Ca at 2.96 Å and 4 Rb (2 at 3.53 and 2 at 3.55 Å)"}, "shortest_distances_of_other_pairs_Å": {"Hg–Hg": 3.45, "Ca–Hg": 3.47, "Rb–Rb": 3.88, "Rb–Hg": 3.92}, "lowest_mixture_of_other_formulas": [{"formula": "Rb2Hg3Se4", "space_group": "Ibam", "share_of_atoms": 0.5, "formation_energy_eV_per_atom": -0.714, "structure_is_from": "the Materials Project"}, {"formula": "Rb2HgSe2", "space_group": "Pbam", "share_of_atoms": 0.278, "formation_energy_eV_per_atom": -1.003, "structure_is_by_analogy": true}, {"formula": "CaSe", "space_group": "Fm-3m", "share_of_atoms": 0.222, "formation_energy_eV_per_atom": -2.337, "structure_is_from": "the Materials Project"}], "energy_above_that_mixture_meV_per_atom": 16}, "structure": {"cell": {"a": 16.236, "b": 4.316, "c": 8.072, "beta": 108.82}, "sites": [["Rb", "4i", 0.1258, 0, 0.5594], ["Ca", "2a", 0, 0, 0], ["Hg", "4i", 0.3353, 0, 0.0163], ["Se", "4i", 0.2057, 0, 0.1949], ["Se", "4i", 0.489, 0, 0.2434]], "relaxed_in": "r²SCAN+rVV10", "before_relaxation": {"source": "a calculated one from the Alexandria database", "space_group": "C2/m", "cell": {"a": 16.643, "b": 4.389, "c": 8.206, "beta": 108.42}, "sites": [["Rb", "4i", 0.1255, 0, 0.5582], ["Ca", "2a", 0, 0, 0], ["Hg", "4i", 0.3361, 0, 0.0144], ["Se", "4i", 0.2059, 0, 0.1925], ["Se", "4i", 0.4876, 0, 0.2401]]}}, "notes_on_the_results": {"notes": ["Through its 6 Se, Ca shares edges with 2 Ca and 4 Hg, and corners with 2 Hg. Through its 4 Se, Hg shares edges with 2 Ca and 2 Hg, and corners with 1 Ca and 2 Hg (Hg–Se–Hg 106°). That count leaves out Rb.", "The formation energy is relative to bcc Rb, fcc Ca, solid Hg and trigonal Se.", "No moments survive from a start with parallel spins.", "The band gap is direct, at Γ."], "on_the_method": {"known_error": "On compounds with a large volume per atom in our tests, it missed measured formation enthalpies by 0.06 eV per atom and volumes by 1.7% on average. Its competing phases and elements may have used any of our builds. Put on one zero, their energies agreed within 0.13 meV per atom in nine of ten, but about one magnetic run in fifty ended in another state."}}, "run_times": {"relaxation_and_ground_state": ["The learned potential PET-MAD, first guess at the structure, which DFT may not use (9 atoms): 11 s on 4 vCPUs (AMD EPYC).", "r²SCAN+rVV10 single point, 2 runs (9 atoms): 10 s (24 k-points) and 19 s (36 k-points, spin-polarised) on 4 vCPUs (Intel Xeon).", "r²SCAN+rVV10 single point (9 atoms, 160 k-points): 15 s on 16 vCPUs (Intel Xeon).", "r²SCAN+rVV10 relaxation (9 atoms, 36 k-points, 6 steps): 8 s on 16 vCPUs (Intel Xeon).", "r²SCAN+rVV10 single point with band energies (9 atoms, 36 k-points, bands at 85 k-points): 8 s on 16 vCPUs (AMD EPYC).", "r²SCAN+rVV10 single point with band energies (9 atoms, 36 k-points, bands at 5 k-points): 9 s on 4 vCPUs (Intel Xeon).", "r²SCAN+rVV10+SOC single point with band energies, 2 runs (9 atoms, 24 k-points): 12 s (bands at 10 k-points) and 13 s (with a search for the band edges over many further k-points) on 16 vCPUs (Intel Xeon).", "Together these used 18 vCPU-minutes."]}}